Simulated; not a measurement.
{"formula": "Cr(NH3)3Br3", "space_group": "P-1", "property": "Bader charges", "method": {"name": "r²SCAN+U+rVV10 (U = 1 eV on Cr), with Bader's analysis of the density", "program": "our DFT code", "known_error": "In our tests on over 100 crystals, our DFT code's and VASP's mean charges of an element differed by 0.01 e in the median, and by about 0.3 e at most, in perchlorates, where our DFT code's match a calculation with all the electrons."}, "notes": ["Sites are numbered by element in the order of the structure's list, and are given only where an element's atoms differ by 0.05 e or more.", "A Bader charge is not an oxidation state: in a salt it's usually smaller, and in an alloy it also counts how the atoms share the space.", "Our own script averages the atoms' charges, and gives any maximum of the density on a bond between two like atoms of a non-metal or metalloid to those atoms.", "The remaining notes are on the crystal's structure and ground state.", "In our tests on oxides, the gap in r²SCAN with a U missed measured ones by 0.5 eV on average, and was about as often too wide as too narrow.", "r²SCAN+U+rVV10 can choose the wrong magnetic order, or give one to a crystal that really has none."], "caution": "The crystal's structure or ground state is in some doubt; see the notes after the results.", "structure": {"cell": {"a": 5.852, "b": 6.802, "c": 9.905, "alpha": 85.6, "beta": 86.72, "gamma": 84.47}, "sites": [["Cr", "1a", 0, 0, 0], ["Cr", "1h", 0.5, 0.5, 0.5], ["N", "2i", 0.1979, 1.0068, 0.8172], ["N", "2i", 0.2042, 0.755, 0.079], ["N", "2i", 0.2593, 0.3327, 0.4296], ["H", "2i", 0.1311, 0.9342, 0.7446], ["H", "2i", 0.1361, 0.6242, 0.0709], ["H", "2i", 0.1246, 0.3103, 0.4976], ["H", "2i", 0.2285, 0.765, 0.1798], ["H", "2i", 0.2156, 0.1492, 0.7793], ["H", "2i", 0.1884, 0.3934, 0.3427], ["H", "2i", 0.3611, 0.9419, 0.8293], ["H", "2i", 0.3656, 0.7407, 0.0333], ["H", "2i", 0.3312, 0.1949, 0.409], ["Br", "2i", 0.2652, 0.8156, 0.4221], ["Br", "2i", 0.2585, 0.2227, 0.0915], ["Br", "2i", 0.2868, 0.5053, 0.7285]], "relaxed_in": "r²SCAN+U+rVV10 (U = 1 eV on Cr)", "starting_structure": "a measured one from the Crystallography Open Database"}, "values": {"mean_charges_e": {"Cr": 1.65, "N": -1.2, "H": 0.43, "Br": -0.64}, "charges_of_unlike_sites_e": {"Cr1": 1.7, "Cr2": 1.61}, "mean_basin_volumes_Å3": {"Cr": 9.2, "N": 14.7, "H": 3.6, "Br": 36.5}}, "ground_state": {"method": "r²SCAN+U+rVV10", "program": "our DFT code", "energy_above_hull_meV_per_atom": 0, "magnetic_order": "ferromagnetic", "kind_of_order_is_decided_in_this_method": false}, "notes_on_the_results": {"notes": ["The remaining notes are on the crystal's structure and ground state.", "The magnetic order is undecided, since the lowest states are too close to rank with confidence.", "The gap depends on the order: in r²SCAN+U+rVV10 and on the same k-points, another state, with opposed spins and no net moment, has a gap that is 0.05 eV wider."]}, "run_times": {"this_property": ["Our DFT code, r²SCAN+U+rVV10 single point with Bader charges (32 atoms, 120 k-points, spin-polarised): 56 s on 16 vCPUs (AMD EPYC)."]}}